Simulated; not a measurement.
{"step": "BH2N(C(CH3)(NCH3))(CH3)* → BHN(C(CH3)(NCH3))(CH3)* + H*", "face": "Ru(0001)", "about": "Part of a network of reactions for the thermal atomic layer deposition of Ru on itself. The slab was cut from the crystal at rev-vdW-DF2's lattice (a = 2.711, c = 4.276 Å), and is 6.4 Å thick, with its lowest 50% of atoms held. In rev-vdW-DF2's tests of this slab with Cl, CO and an adatom, a finer k-mesh than the energies' moved an energy of adsorption by up to 0.01 eV (0.5%), a wider cell (where the site was the same) by 0.01 eV (0.6%), and more held layers by 0.07 eV (3.3%), where the percentages are of those energies' mean size.", "method": "Plane-wave PAW DFT in our DFT code. rev-vdW-DF2 made the structures and vibrations, from starts that learned potentials proposed, and r²SCAN+rVV10, optB88-vdW and RPBE are single points on those structures. optB88-vdW is close kin to rev-vdW-DF2, so their agreement shows little, and RPBE has no dispersion, so it binds large fragments too weakly. A star marks what is adsorbed. Each fragment is alone in its cell on a clean face, where a film that grows is crowded and rough. Energies are electronic, with no zero-point energy unless they say so. The slab is Ru64, with its lowest 32 atoms held, in a cell of 1.02 nm² by 25 Å, with a dipole correction. Its k-mesh is 2×2 shifted for structures and 3×3 shifted for energies, which are extrapolated from a Gaussian smearing of 0.2 eV. Each energy had a search for lower electronic states. rev-vdW-DF2's also tested for a magnet, and the other methods have spin only where it found one. Wavenumbers are with the slab held still, so by the reduced mass the stretch of a bond to one of its atoms is too low, by up to about half where that atom is much the lighter. Reactants and products are each at their lowest found, and apart, from runs that aren't among those timed here. Free molecules and solids were relaxed in rev-vdW-DF2 too, in cells and meshes of their own, and each method has one cutoff for them and the slab. Atoms count as bonded within 1.22 times the sum of their covalent radii plus 0.1 Å, and hollows of different stacking aren't told apart.", "search": "The learned potential PET-MAD began 18 scans and 40 guesses with the bonds half made, and refined the lowest, which it also tried at 24 other places. Another learned potential climbed from 32 copies of the lowest tops. DFT tried 2 of the lowest paths, and a lower one may exist. Moves between sites and conformers are taken to be faster than the step. One calculator jumped between all these structures, which is the likely cause of any warning on its trajectory's energy.", "known_errors": ["Against 15 barriers of small molecules on Ru, Rh, Ir and NiAl, derived from measurements (three are those of functionals that match molecular beams, one of them RPBE), the mean absolute error was 0.41 eV (46% of the mean size) in rev-vdW-DF2, 0.50 (55%) in r²SCAN+rVV10, 0.35 (39%) in optB88-vdW and 0.16 (18%) in RPBE. On average rev-vdW-DF2 put the 7 from the gas 0.56 eV (77%) too low, the 5 splittings on the surface 0.29 eV (31%) too low and the 3 recombinations 0.28 eV (22%) too high. In rev-vdW-DF2, 29 differences between them of over 0.2 eV (0.87 on average) were 58% off, and 86% had the right sign. So rev-vdW-DF2 missed our pass mark (0.2 eV and 25%, with differences under 50% off and 85% right in sign). RPBE met it. Trends between faces are barely tested. No measured case had a halogen, a precursor or a large ligand, or was on Mo or a silicide.", "A random 162 steps were searched again on PET-MAD alone, about three times as hard and from another seed. In rev-vdW-DF2 its top was over 0.1 eV lower (about 14% of a typical barrier) in 24, and that much higher in 11. Only 10 of the lower ones were converged saddles that lead to the products, and those were at most 0.5 eV lower.", "As a test of the program alone, VASP made r²SCAN+rVV10 single points on the same structures for 1099 steps of smaller fragments without spin. Its barriers differed from our DFT code's by a mean 0.004 eV (0.6% of their mean size), and by at most 0.03."], "outcome": "The top is a saddle that was converged on DFT's forces, with a negative curvature along its mode. DFT relaxations from its two sides gave the structures before and after it. Those could stop at 0.05 eV/Å, so either may be a shelf and no true minimum.", "top_above_the_reactants_eV": {"rev-vdW-DF2": 0.16, "r²SCAN+rVV10": 0.15, "optB88-vdW": 0.18, "RPBE": 0.16, "range": "0.03 eV, 18% of their mean size (0.03 eV without RPBE)"}, "top_above_the_free_molecule_eV": {"rev-vdW-DF2": -3.31, "r²SCAN+rVV10": -3.87, "optB88-vdW": -3.09, "RPBE": -1.17, "range": "2.70 eV, 94% of their mean size (0.78 eV without RPBE)", "signs": "agree"}, "reaction_energy_eV": {"rev-vdW-DF2": -0.13, "r²SCAN+rVV10": -0.11, "optB88-vdW": -0.1, "RPBE": -0.12, "range": "0.03 eV, 26% of their mean size (0.03 eV without RPBE)", "signs": "agree"}, "rates": {"about": "By transition-state theory, at kT/h over the highest in free energy of the top and the two sides, with no tunnelling, diffusion or count of equivalent paths. Where two fragments meet, a constant is per site, and is to be multiplied by both coverages. The adsorbate's atoms vibrate harmonically on a rigid slab, with imaginary modes and those under 50 cm⁻¹ raised to that, which understates the entropy of what is loosely bound.", "°C": [200, 300, 400], "forward": {"rev-vdW-DF2_zero_point_change_to_the_top_eV": -0.09, "rev-vdW-DF2_prefactor_over_the_top_at_300_°C_per_s": "1.4e+13", "log10_rate_constant_per_s": {"rev-vdW-DF2": [12.3, 12.5, 12.7], "r²SCAN+rVV10": [12.4, 12.6, 12.8], "optB88-vdW": [12.1, 12.4, 12.6], "RPBE": [12.3, 12.5, 12.7], "range": [0.3, 0.2, 0.2], "range_without_RPBE": [0.3, 0.2, 0.2]}}, "backward": {"rev-vdW-DF2_zero_point_change_to_the_top_eV": -0.01, "rev-vdW-DF2_prefactor_over_the_top_at_300_°C_per_s": "1.8e+13", "log10_rate_constant_per_s": {"rev-vdW-DF2": [10.1, 10.7, 11.2], "r²SCAN+rVV10": [10.5, 11.1, 11.4], "optB88-vdW": [10.3, 10.9, 11.3], "RPBE": [10.3, 10.8, 11.2], "range": [0.4, 0.4, 0.2], "range_without_RPBE": [0.4, 0.4, 0.2]}}, "from_the_gas": {"about": "Of an ideal gas that is trapped at every collision, and then either leaves or takes this step, on 15 sites a nm².", "collisions_per_site_and_s_at_10_Pa": [8200.0, 7400.0, 6800.0], "log10_chance_per_collision": {"rev-vdW-DF2": [0.0, 0.0, 0.0], "r²SCAN+rVV10": [0.0, 0.0, 0.0], "optB88-vdW": [0.0, 0.0, 0.0], "RPBE": [0.0, 0.0, 0.0], "range": [0.0, 0.0, 0.0], "range_without_RPBE": [0.0, 0.0, 0.0]}}}, "in_rev-vdW-DF2": {"apart": {"BH2N(C(CH3)(NCH3))(CH3)*": "B to 3 Ru; H to 1 Ru (×2); N to 1 Ru; C to 1 Ru; N to 2 Ru", "BHN(C(CH3)(NCH3))(CH3)*": "B to 3 Ru; H to 1 Ru; N to 1 Ru; C to 1 Ru; N to 2 Ru", "H*": "H to 3 Ru"}, "along_the_path": {"before": {"eV_against_the_top_on_the_structures_mesh": -0.18, "parting_B1–H3_Å": 1.35, "bonded": "B to 3 Ru; H to 1 Ru (×2); N to 1 Ru; C to 1 Ru; N to 2 Ru"}, "top": {"eV_against_the_top_on_the_structures_mesh": 0.0, "parting_B1–H3_Å": 2.02, "bonded": "B to 3 Ru; H to 1 Ru (×2); N to 1 Ru; C to 1 Ru; N to 2 Ru"}, "after": {"eV_against_the_top_on_the_structures_mesh": -0.21, "parting_B1–H3_Å": 3.11, "bonded": "B to 3 Ru; H to 1 Ru; H to 3 Ru; N to 1 Ru; C to 1 Ru; N to 2 Ru"}}, "at_the_top": {"bonds_to_the_slab_Å": {"B1–Ru(s)": [2.1, 2.16, 2.19], "H2–Ru(s)": [1.84], "H3–Ru(s)": [1.64], "N4–Ru(s)": [2.17], "C9–Ru(s)": [2.15], "N14–Ru(s)": [2.15, 2.17]}, "own_bonds_Å": {"B1–H2": 1.32, "B1–N4": 1.48, "N4–C5": 1.48, "N4–C9": 1.47, "C9–C10": 1.51, "C9–N14": 1.41, "N14–C15": 1.47}, "bader_charge_e": -0.52, "bader_charges_e": {"B1": 1.03, "N4": -1.32, "C5": 0.3, "C9": 0.56, "C10": 0.03, "N14": -1.0, "C15": 0.29}, "work_function_eV": {"clean": 5.3, "with_it": 3.95}, "d_band_centre_of_the_bonded_atoms_when_clean_eV": -1.46, "largest_move_of_a_slab_atom_Å": 0.2, "wavenumbers_cm-1": "378i 100 129 142 153 167 220 234 254 265 272 324 367 383 393 444 491 533 578 614 644 724 859 943 1003 1022 1059 1067 1083 1103 1142 1214 1219 1244 1347 1382 1386 1405 1412 1423 1428 1435 1443 1753 1852 2878 2908 2923 2934 2995 3000 3005 3025 3039", "structure_Å": "B1 0.00 0.00 1.43; H2 1.10 -0.62 1.85; H3 -1.56 -1.27 1.62; N4 -0.33 1.29 2.09; C5 0.51 1.93 3.12; H6 1.56 1.68 2.93; H7 0.23 1.56 4.13; H8 0.39 3.02 3.07; C9 -1.76 1.61 2.16; C10 -2.47 0.92 3.31; H11 -3.56 0.94 3.18; H12 -2.16 -0.13 3.34; H13 -2.22 1.38 4.28; N14 -2.10 2.93 1.83; C15 -2.99 3.65 2.76; H16 -3.35 4.57 2.27; H17 -3.85 3.05 3.07; H18 -2.40 3.94 3.65; Ru(s) -1.35 -0.82 0.05; Ru(s) 0.09 1.64 -0.01; Ru(s) 1.47 -0.78 0.06; Ru(s) -2.63 1.62 0.20; Ru(s) -1.29 3.92 0.07"}}, "notes": ["No barrier was sought between the gas and its adsorbed state."], "run_times": ["a search for a fragment's poses with the learned potential PET-MAD (82 atoms): 460 s on 16 vCPUs (AMD EPYC).", "a search for a step's saddles with the learned potential PET-MAD (82 atoms): 463 s on 16 vCPUs (AMD EPYC).", "rev-vdW-DF2 search for a saddle and its ends in our DFT code, with the learned potential PET-MAD choosing the steps (82 atoms): 737 s on 16 vCPUs (Intel Xeon).", "rev-vdW-DF2 relaxation of a slab in our DFT code (64 atoms): 29 s on 16 vCPUs (AMD EPYC).", "rev-vdW-DF2 single point on a slab in our DFT code, with a search for lower electronic states, 3 runs (64 to 82 atoms): 18 to 472 s each on 16 vCPUs (AMD EPYC, Intel Xeon).", "r²SCAN+rVV10 single point on a slab in our DFT code, with a search for lower electronic states, 2 runs (64 to 82 atoms): 115 to 173 s each on 16 vCPUs (AMD EPYC).", "optB88-vdW single point on a slab in our DFT code, with a search for lower electronic states, 2 runs (64 to 82 atoms): 35 to 69 s each on 16 vCPUs (AMD EPYC).", "RPBE single point on a slab in our DFT code, with a search for lower electronic states, 2 runs (64 to 82 atoms): 31 to 120 s each on 16 vCPUs (AMD EPYC).", "searches for saddles and their ends with a learned potential, and not DFT (82 atoms): 22 s on one shared H100.", "rev-vdW-DF2 force constants of an adsorbate by finite differences in our DFT code, 3 runs (82 atoms): 622 to 1,572 s each on 16 vCPUs (AMD EPYC, Intel Xeon)."]}